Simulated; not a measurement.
{"formula": "Sc3Zn2In4", "space_group": "C2/m", "property": "Bader charges", "method": {"name": "r²SCAN, with Bader's analysis of the density", "program": "our DFT code", "known_error": "In our tests on over 100 crystals, our DFT code's and VASP's mean charges of an element differed by 0.01 e in the median, and by about 0.3 e at most, in perchlorates, where our DFT code's match a calculation with all the electrons."}, "notes": ["A Bader charge is not an oxidation state: in a salt it's usually smaller, and in an alloy it also counts how the atoms share the space.", "Our own script averages the atoms' charges, and gives any maximum of the density on a bond between two like atoms of a non-metal or metalloid to those atoms.", "Electrons between the atoms, as in an electride, count as an atom's unless the density has a maximum there."], "structure": {"cell": {"a": 10.459, "b": 4.651, "c": 8.717, "beta": 118.26}, "sites": [["Sc", "2a", 0, 0, 0], ["Sc", "4i", 0.3349, 0, 0.3358], ["Zn", "4i", 0.3904, 0, 0.7177], ["In", "4i", 0.062, 0, 0.3866], ["In", "4i", 0.286, 0, 0.9383]], "relaxed_in": "r²SCAN", "starting_structure": "a calculated one from the Alexandria database"}, "values": {"mean_charges_e": {"Sc": 1.36, "Zn": -0.51, "In": -0.76}, "mean_basin_volumes_Å3": {"Sc": 13.5, "Zn": 19.7, "In": 26.7}}, "ground_state": {"method": "r²SCAN", "program": "our DFT code", "energy_above_hull_meV_per_atom": 52, "magnetic_order": "none"}, "run_times": {"this_property": ["Our DFT code, r²SCAN single point with Bader charges (9 atoms, 480 k-points): 13 s on 16 vCPUs (AMD EPYC)."]}}